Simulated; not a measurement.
{"formula": "MgRu2Sn2", "space_group": "P4/mbm", "property": "plasma frequency and Fermi velocity", "method": {"name": "r²SCAN", "program": "The DFT code and BoltzTraP2 26.3.1", "known_error": "In our tests on 28 metals, its plasma frequencies missed the measured ones by 13% in the median and were mostly too high, most of all in the magnets Fe and FeSn, at 1.7 and 2.6 times the measured."}, "notes": ["BoltzTraP2 interpolated the bands from 300 irreducible k-points. The sums over the Fermi surface are at 300 K, without spin–orbit coupling. The plasma frequency is Drude's, unscreened. All electrons are taken to have one mean free path λ, which isn't calculated. Correlations that make electrons heavier are left out."], "values": {"plasma_frequency_eV": 3.79, "rms_fermi_velocity_1e5_m_per_s": 5.24, "resistivity_times_mean_free_path_1e-16_ohm_m2": 18.5, "lowest_plasma_frequency_eV": 3.51, "highest_plasma_frequency_eV": 4.31, "resistivity_times_mean_free_path_along_best_axis_1e-16_ohm_m2": 14.1, "resistivity_times_mean_free_path_along_worst_axis_1e-16_ohm_m2": 22.0}, "structure": {"cell": {"a": 7.453, "c": 3.208}, "sites": [["Mg", "2a", 0, 0, 0], ["Ru", "4g", 0.1437, 0.6437, 0], ["Sn", "4h", 0.3463, 0.8463, 0.5]], "relaxed_in": "r²SCAN", "starting_structure": "a calculated one from the Alexandria database"}, "ground_state": {"method": "r²SCAN", "program": "dft", "energy_above_hull_meV_per_atom": 52, "magnetic_order": "none"}, "notes_on_the_results": {"notes": ["The plasma frequency is 3.51 eV in the ab plane and 4.31 along c, with a root mean square of 3.79. On their own k-mesh, these sums have 0.36 states per eV and atom at the Fermi level.", "The resistivity times λ is 22.0 × 10⁻¹⁶ Ω m² in the ab plane and 14.1 along c, with a harmonic mean of 18.5."]}, "run_times": {"this_property": ["r²SCAN single point with band energies (10 atoms, 252 k-points, bands at 54 k-points): 20 s on 4 vCPUs (AMD EPYC).", "r²SCAN single point with band energies, 4 runs (10 atoms, 252 k-points): from 9 s (bands at 130 k-points) to 17 s (bands at 320 k-points) on 16 vCPUs (AMD EPYC), summing to 55 s.", "BoltzTraP2, band interpolation and Boltzmann transport, 3 runs (10 atoms, 5 bands): from 4 s (54 irreducible k-points) to 6 s (300 irreducible k-points) on 4 vCPUs (AMD EPYC), summing to 14 s.", "Together these used 17 vCPU-minutes."]}}